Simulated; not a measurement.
{"material": "amorphous Zr₀.₆Si₀.₄O₁.₄₅N₀.₃₆ on 4H-SiC", "family": "amorphous insulators on GaN and silicon carbide", "design": {"channel": "4H-SiC", "host": "Zr", "guest": "Si", "share": 0.4, "nitrogen": 0.2}, "what": "one periodic stack of amorphous Zr₀.₆Si₀.₄O₁.₄₅N₀.₃₆ and 4H-SiC(0001), with two interfaces", "formula": "Zr21C120H24N14O61Si134", "method": "Quenched from the melt with the learned potential PET-MAD, and partly relaxed in r²SCAN with the channel's inner planes held. The barriers use this stack's line-up, HSE06 edges for the channel, and dielectric-dependent PBE0 edges for the vibrating glass. The channel is two mirrored halves, whose backs are capped with hydrogen and face each other across a gap.", "check_against_measurements": {"summary": "Barriers for holes were compared with 18 photoemission values from three groups, mostly of simple oxides on GaN. A change of insulator within one group's values was 0.63 eV off, against 1.03 eV for predicting no change, but among the metal oxides alone it was hardly better than predicting no change. Barriers for electrons failed the same check (1.6 eV off, no better than no change), and oxynitrides, the interface's own dipole and the other properties are unchecked.", "properties": {"barrier for holes": {"bar": "missed, with an error in a change of 0.63 eV, where 0.5 was allowed and predicting no change gives 1.03", "least_change_taken_as_resolved": "0.65 eV"}}, "failed": {"barrier for electrons": "an error in a change of 1.63 eV, against a bar of 0.50 and 1.60 for predicting no change"}}, "known_limit": "Against 12 measured cases on GaN and SiC, ten of this method's conduction edges were within about 0.8 eV, as often high as low. MgO's was about 3 eV too low, and that of an oxide of Al and Ti 1.5 eV too high. So a change in the barrier for electrons between insulators was no better than predicting none.", "caveats": ["By our own rule, a cell is partly crystallised if its cations' strongest Bragg peak is over half a perfect crystal's. Glassy ones have 0.15 to 0.4 of it, and some lie between.", "The hybrid's gaps of these glasses can miss those of real films by about 2 eV either way. Silica's is 9.9 eV against a measured 8.9 (Afanas'ev and Stesmans, 2000), and MgO's barriers on GaN are 2.3 eV for holes and 0.1 for electrons, against a measured 1.2 and 2.8 (Supardan and colleagues, 2019)."], "quench_ps": 13.8, "partly_crystallised": false, "strongest_bragg_peak_of_the_cations": 0.219, "barriers_ev": {"electrons": 0.827, "holes": 1.442}, "r2scan_gap_at_one_k_point_ev": 2.753, "largest_force_left_ev_angstrom": 0.076, "structure_from_learned_potential": {"lattice_angstrom": [[9.228, 5.328, 0.0], [-9.228, 5.328, 0.0], [0.0, 0.0, 43.807]], "sites_fractional": [["Si", 0.0048, 0.5024, 0.6253], ["Si", 0.1688, 0.8378, 0.6261], ["Si", 0.0018, 0.0063, 0.6263], ["Si", 0.1665, 0.337, 0.6249], ["Si", 0.3392, 0.6719, 0.6279], ["Si", 0.3395, 0.1808, 0.6259], ["Si", 0.5084, 0.5099, 0.6263], ["Si", 0.6713, 0.8405, 0.6246], ["Si", 0.5042, 0.0058, 0.6274], ["Si", 0.6687, 0.334, 0.6269], ["Si", 0.8359, 0.6676, 0.6245], ["Si", 0.8344, 0.1693, 0.6237], ["C", 0.1711, 0.6717, 0.6122], ["C", 0.3362, 0.0068, 0.6131], ["C", 0.1691, 0.1713, 0.6111], ["C", 0.337, 0.5047, 0.6121], ["C", 0.5024, 0.8385, 0.6122], ["C", 0.5064, 0.3412, 0.6114], ["C", 0.6719, 0.6732, 0.6108], ["C", 0.8365, 0.0038, 0.6102], ["C", 0.6667, 0.1687, 0.6112], ["C", 0.8361, 0.5005, 0.6118], ["C", 0.0024, 0.8371, 0.6119], ["C", 0.0012, 0.3368, 0.6103], ["Si", 0.1677, 0.6676, 0.5686], ["Si", 0.3339, 0.0012, 0.5689], ["Si", 0.1671, 0.1674, 0.5682], ["Si", 0.3341, 0.5009, 0.5687], ["Si", 0.5, 0.8342, 0.5686], ["Si", 0.501, 0.3346, 0.5684], ["Si", 0.6673, 0.6675, 0.568], ["Si", 0.8339, 0.0004, 0.5677], ["Si", 0.6659, 0.1666, 0.5682], ["Si", 0.8335, 0.4995, 0.5683], ["Si", 0.0005, 0.8341, 0.5684], ["Si", 0.0002, 0.3341, 0.5677], ["C", 0.1667, 0.5, 0.5538], ["C", 0.3333, 0.8333, 0.5538], ["C", 0.1667, 1.0, 0.5538], ["C", 0.3333, 0.3333, 0.5538], ["C", 0.5, 0.6667, 0.5538], ["C", 0.5, 0.1667, 0.5538], ["C", 0.6667, 0.5, 0.5538], ["C", 0.8333, 0.8333, 0.5538], ["C", 0.6667, 1.0, 0.5538], ["C", 0.8333, 0.3333, 0.5538], ["C", 0.0, 0.6667, 0.5538], ["C", 0.0, 0.1667, 0.5538], ["Si", 0.1667, 0.5, 0.5106], ["Si", 0.3333, 0.8333, 0.5106], ["Si", 0.1667, 1.0, 0.5106], ["Si", 0.3333, 0.3333, 0.5106], ["Si", 0.5, 0.6667, 0.5106], ["Si", 0.5, 0.1667, 0.5106], ["Si", 0.6667, 0.5, 0.5106], ["Si", 0.8333, 0.8333, 0.5106], ["Si", 0.6667, 1.0, 0.5106], ["Si", 0.8333, 0.3333, 0.5106], ["Si", 0.0, 0.6667, 0.5106], ["Si", 0.0, 0.1667, 0.5106], ["C", 0.1667, 0.6667, 0.4962], ["C", 0.3333, 0.0, 0.4962], ["C", 0.1667, 0.1667, 0.4962], ["C", 0.3333, 0.5, 0.4962], ["C", 0.5, 0.8333, 0.4962], ["C", 0.5, 0.3333, 0.4962], ["C", 0.6667, 0.6667, 0.4962], ["C", 0.8333, 0.0, 0.4962], ["C", 0.6667, 0.1667, 0.4962], ["C", 0.8333, 0.5, 0.4962], ["C", 0.0, 0.8333, 0.4962], ["C", 0.0, 0.3333, 0.4962], ["Si", 0.1667, 0.6667, 0.4531], ["Si", 0.3333, 0.0, 0.4531], ["Si", 0.1667, 0.1667, 0.4531], ["Si", 0.3333, 0.5, 0.4531], ["Si", 0.5, 0.8333, 0.4531], ["Si", 0.5, 0.3333, 0.4531], ["Si", 0.6667, 0.6667, 0.4531], ["Si", 0.8333, 0.0, 0.4531], ["Si", 0.6667, 0.1667, 0.4531], ["Si", 0.8333, 0.5, 0.4531], ["Si", 0.0, 0.8333, 0.4531], ["Si", 0.0, 0.3333, 0.4531], ["C", 1.0, 0.5, 0.4389], ["C", 0.1667, 0.8333, 0.4389], ["C", 0.0, 0.0, 0.4389], ["C", 0.1667, 0.3333, 0.4389], ["C", 0.3333, 0.6667, 0.4389], ["C", 0.3333, 0.1667, 0.4389], ["C", 0.5, 0.5, 0.4389], ["C", 0.6667, 0.8333, 0.4389], ["C", 0.5, 1.0, 0.4389], ["C", 0.6667, 0.3333, 0.4389], ["C", 0.8333, 0.6667, 0.4389], ["C", 0.8333, 0.1667, 0.4389], ["Si", 1.0, 0.5, 0.3957], ["Si", 0.1667, 0.8333, 0.3957], ["Si", 0.0, 0.0, 0.3957], ["Si", 0.1667, 0.3333, 0.3957], ["Si", 0.3333, 0.6667, 0.3957], ["Si", 0.3333, 0.1667, 0.3957], ["Si", 0.5, 0.5, 0.3957], ["Si", 0.6667, 0.8333, 0.3957], ["Si", 0.5, 1.0, 0.3957], ["Si", 0.6667, 0.3333, 0.3957], ["Si", 0.8333, 0.6667, 0.3957], ["Si", 0.8333, 0.1667, 0.3957], ["C", 0.1667, 0.6667, 0.3813], ["C", 0.3333, 0.0, 0.3813], ["C", 0.1667, 0.1667, 0.3813], ["C", 0.3333, 0.5, 0.3813], ["C", 0.5, 0.8333, 0.3813], ["C", 0.5, 0.3333, 0.3813], ["C", 0.6667, 0.6667, 0.3813], ["C", 0.8333, 0.0, 0.3813], ["C", 0.6667, 0.1667, 0.3813], ["C", 0.8333, 0.5, 0.3813], ["C", 0.0, 0.8333, 0.3813], ["C", 0.0, 0.3333, 0.3813], ["H", 0.1667, 0.6667, 0.3568], ["H", 0.3333, 0.0, 0.3568], ["H", 0.1667, 0.1667, 0.3568], ["H", 0.3333, 0.5, 0.3568], ["H", 0.5, 0.8333, 0.3568], ["H", 0.5, 0.3333, 0.3568], ["H", 0.6667, 0.6667, 0.3568], ["H", 0.8333, 0.0, 0.3568], ["H", 0.6667, 0.1667, 0.3568], ["H", 0.8333, 0.5, 0.3568], ["H", 0.0, 0.8333, 0.3568], ["H", 0.0, 0.3333, 0.3568], ["Si", 0.002, 0.5053, 1.0], ["Si", 0.1638, 0.8362, 0.0023], ["Si", 0.9975, 0.0004, 0.9981], ["Si", 0.162, 0.3339, 0.9986], ["Si", 0.3301, 0.6704, 0.0024], ["Si", 0.3283, 0.1646, 0.9986], ["Si", 0.4977, 0.5088, 0.9981], ["Si", 0.6666, 0.835, 1.0], ["Si", 0.4991, 0.9999, 0.0005], ["Si", 0.6571, 0.3282, 0.9989], ["Si", 0.8321, 0.6658, 0.0005], ["Si", 0.8304, 0.1711, 0.0], ["C", 0.1639, 0.6695, 0.0162], ["C", 0.3335, 0.0029, 0.0147], ["C", 0.165, 0.1689, 0.0135], ["C", 0.3299, 0.501, 0.0134], ["C", 0.5003, 0.8342, 0.015], ["C", 0.4941, 0.3369, 0.0122], ["C", 0.6657, 0.6681, 0.0141], ["C", 0.8318, 0.003, 0.0132], ["C", 0.6634, 0.1673, 0.0147], ["C", 0.8296, 0.4965, 0.0131], ["C", 0.9958, 0.8333, 0.0151], ["C", 0.9988, 0.3368, 0.0141], ["Si", 0.1658, 0.667, 0.0584], ["Si", 0.3336, 0.001, 0.0576], ["Si", 0.1666, 0.1672, 0.0567], ["Si", 0.3327, 0.4994, 0.0571], ["Si", 0.5004, 0.8338, 0.0578], ["Si", 0.4984, 0.334, 0.0565], ["Si", 0.6665, 0.6668, 0.0574], ["Si", 0.8334, 0.0005, 0.0569], ["Si", 0.6662, 0.1669, 0.0575], ["Si", 0.8328, 0.499, 0.057], ["Si", 0.999, 0.8335, 0.0576], ["Si", 1.0, 0.334, 0.0573], ["C", 0.1667, 0.5, 0.0717], ["C", 0.3333, 0.8333, 0.0717], ["C", 0.1667, 1.0, 0.0717], ["C", 0.3333, 0.3333, 0.0717], ["C", 0.5, 0.6667, 0.0717], ["C", 0.5, 0.1667, 0.0717], ["C", 0.6667, 0.5, 0.0717], ["C", 0.8333, 0.8333, 0.0717], ["C", 0.6667, 1.0, 0.0717], ["C", 0.8333, 0.3333, 0.0717], ["C", 0.0, 0.6667, 0.0717], ["C", 0.0, 0.1667, 0.0717], ["Si", 0.1667, 0.5, 0.115], ["Si", 0.3333, 0.8333, 0.115], ["Si", 0.1667, 1.0, 0.115], ["Si", 0.3333, 0.3333, 0.115], ["Si", 0.5, 0.6667, 0.115], ["Si", 0.5, 0.1667, 0.115], ["Si", 0.6667, 0.5, 0.115], ["Si", 0.8333, 0.8333, 0.115], ["Si", 0.6667, 1.0, 0.115], ["Si", 0.8333, 0.3333, 0.115], ["Si", 0.0, 0.6667, 0.115], ["Si", 0.0, 0.1667, 0.115], ["C", 0.1667, 0.6667, 0.1294], ["C", 0.3333, 0.0, 0.1294], ["C", 0.1667, 0.1667, 0.1294], ["C", 0.3333, 0.5, 0.1294], ["C", 0.5, 0.8333, 0.1294], ["C", 0.5, 0.3333, 0.1294], ["C", 0.6667, 0.6667, 0.1294], ["C", 0.8333, 0.0, 0.1294], ["C", 0.6667, 0.1667, 0.1294], ["C", 0.8333, 0.5, 0.1294], ["C", 0.0, 0.8333, 0.1294], ["C", 0.0, 0.3333, 0.1294], ["Si", 0.1667, 0.6667, 0.1724], ["Si", 0.3333, 0.0, 0.1724], ["Si", 0.1667, 0.1667, 0.1724], ["Si", 0.3333, 0.5, 0.1724], ["Si", 0.5, 0.8333, 0.1724], ["Si", 0.5, 0.3333, 0.1724], ["Si", 0.6667, 0.6667, 0.1724], ["Si", 0.8333, 0.0, 0.1724], ["Si", 0.6667, 0.1667, 0.1724], ["Si", 0.8333, 0.5, 0.1724], ["Si", 0.0, 0.8333, 0.1724], ["Si", 0.0, 0.3333, 0.1724], ["C", 1.0, 0.5, 0.1867], ["C", 0.1667, 0.8333, 0.1867], ["C", 0.0, 0.0, 0.1867], ["C", 0.1667, 0.3333, 0.1867], ["C", 0.3333, 0.6667, 0.1867], ["C", 0.3333, 0.1667, 0.1867], ["C", 0.5, 0.5, 0.1867], ["C", 0.6667, 0.8333, 0.1867], ["C", 0.5, 1.0, 0.1867], ["C", 0.6667, 0.3333, 0.1867], ["C", 0.8333, 0.6667, 0.1867], ["C", 0.8333, 0.1667, 0.1867], ["Si", 1.0, 0.5, 0.2299], ["Si", 0.1667, 0.8333, 0.2299], ["Si", 0.0, 0.0, 0.2299], ["Si", 0.1667, 0.3333, 0.2299], ["Si", 0.3333, 0.6667, 0.2299], ["Si", 0.3333, 0.1667, 0.2299], ["Si", 0.5, 0.5, 0.2299], ["Si", 0.6667, 0.8333, 0.2299], ["Si", 0.5, 1.0, 0.2299], ["Si", 0.6667, 0.3333, 0.2299], ["Si", 0.8333, 0.6667, 0.2299], ["Si", 0.8333, 0.1667, 0.2299], ["C", 0.1667, 0.6667, 0.2443], ["C", 0.3333, 0.0, 0.2443], ["C", 0.1667, 0.1667, 0.2443], ["C", 0.3333, 0.5, 0.2443], ["C", 0.5, 0.8333, 0.2443], ["C", 0.5, 0.3333, 0.2443], ["C", 0.6667, 0.6667, 0.2443], ["C", 0.8333, 0.0, 0.2443], ["C", 0.6667, 0.1667, 0.2443], ["C", 0.8333, 0.5, 0.2443], ["C", 0.0, 0.8333, 0.2443], ["C", 0.0, 0.3333, 0.2443], ["H", 0.1667, 0.6667, 0.2687], ["H", 0.3333, 0.0, 0.2687], ["H", 0.1667, 0.1667, 0.2687], ["H", 0.3333, 0.5, 0.2687], ["H", 0.5, 0.8333, 0.2687], ["H", 0.5, 0.3333, 0.2687], ["H", 0.6667, 0.6667, 0.2687], ["H", 0.8333, 0.0, 0.2687], ["H", 0.6667, 0.1667, 0.2687], ["H", 0.8333, 0.5, 0.2687], ["H", 0.0, 0.8333, 0.2687], ["H", 0.0, 0.3333, 0.2687], ["Si", 0.1175, 0.936, 0.7881], ["O", 0.8353, 0.6572, 0.6625], ["O", 0.989, 0.4145, 0.8979], ["O", 0.1659, 0.843, 0.6649], ["O", 0.3925, 0.9662, 0.8314], ["Si", 0.8819, 0.3198, 0.7352], ["Zr", 0.3924, 0.522, 0.8388], ["N", 0.165, 0.8357, 0.9627], ["O", 0.2889, 0.4624, 0.878], ["O", 0.1396, 0.6025, 0.7866], ["O", 0.6225, 0.3025, 0.9627], ["O", 0.0558, 0.8281, 0.8195], ["Zr", 0.9846, 0.2637, 0.9309], ["O", 0.6144, 0.3423, 0.8701], ["O", 0.3428, 0.5142, 0.7897], ["O", 0.6581, 0.7143, 0.7905], ["Zr", 0.9698, 0.6201, 0.6952], ["O", 0.3131, 0.3859, 0.7078], ["O", 0.7795, 0.0675, 0.9082], ["O", 0.7504, 0.1804, 0.7172], ["O", 0.5015, 0.7556, 0.9157], ["O", 0.5257, 0.3586, 0.7135], ["O", 0.6651, 0.3193, 0.6642], ["O", 0.1454, 0.3354, 0.961], ["N", 0.0458, 0.1638, 0.8968], ["Zr", 0.1855, 0.0265, 0.6877], ["O", 0.3614, 0.0286, 0.7112], ["O", 0.3558, 0.2541, 0.8991], ["O", 0.8311, 0.186, 0.9628], ["O", 0.5822, 0.2105, 0.7562], ["O", 0.8665, 0.4583, 0.7241], ["Si", 0.1507, 0.9817, 0.9487], ["Zr", 0.8344, 0.4669, 0.8706], ["Zr", 0.5749, 0.196, 0.7021], ["O", 0.0197, 0.3207, 0.7172], ["Si", 0.1876, 0.1381, 0.892], ["O", 0.924, 0.7736, 0.7128], ["Zr", 0.5668, 0.9687, 0.923], ["O", 0.1825, 0.1054, 0.7951], ["O", 0.2499, 0.9112, 0.7786], ["Si", 0.7172, 0.7084, 0.875], ["N", 0.3469, 0.2077, 0.6656], ["Si", 0.9443, 0.9068, 0.7354], ["N", 0.9542, 0.8568, 0.7711], ["O", 0.3111, 0.1328, 0.9603], ["Si", 0.1793, 0.6917, 0.9504], ["O", 0.6583, 0.8243, 0.9621], ["O", 0.5586, 0.2177, 0.8118], ["Si", 0.193, 0.188, 0.8269], ["Si", 0.5974, 0.3282, 0.7823], ["Si", 0.8082, 0.6156, 0.9278], ["N", 0.6813, 0.654, 0.9126], ["Zr", 0.186, 0.571, 0.8825], ["O", 0.5085, 0.8959, 0.7327], ["Zr", 0.6487, 0.8633, 0.7597], ["O", 0.0152, 0.5069, 0.6634], ["N", 0.8175, 0.654, 0.8532], ["O", 0.0331, 0.5361, 0.9621], ["O", 0.0917, 0.2593, 0.823], ["Si", 0.2879, 0.619, 0.7739], ["O", 0.5051, 0.0092, 0.6657], ["Zr", 0.7075, 0.7177, 0.6899], ["O", 0.2987, 0.6487, 0.8412], ["Zr", 0.4418, 0.1576, 0.8543], ["O", 0.7444, 0.4833, 0.7872], ["Zr", 0.4313, 0.4739, 0.7471], ["O", 0.7559, 0.4491, 0.9172], ["O", 0.3151, 0.6812, 0.9655], ["N", 0.1793, 0.0678, 0.856], ["O", 0.1632, 0.6801, 0.7119], ["O", 0.679, 0.8442, 0.6623], ["Zr", 0.2236, 0.7635, 0.818], ["O", 0.4687, 0.3609, 0.7767], ["N", 0.007, 0.0185, 0.6653], ["O", 0.8537, 0.8842, 0.878], ["O", 0.8315, 0.162, 0.6605], ["N", 0.011, 0.9959, 0.9603], ["O", 0.3027, 0.5789, 0.7387], ["O", 0.1562, 0.985, 0.9104], ["Zr", 0.1993, 0.4992, 0.6933], ["O", 0.2223, 0.7106, 0.9151], ["Zr", 0.8818, 0.2165, 0.8126], ["O", 0.1505, 0.3399, 0.662], ["Zr", 0.5368, 0.2724, 0.9205], ["O", 0.408, 0.7846, 0.7854], ["N", 0.3402, 0.6761, 0.6674], ["Zr", 0.3702, 0.844, 0.6979], ["O", 0.5074, 0.9951, 0.9634], ["O", 0.5936, 0.6517, 0.7299], ["N", 0.8057, 0.9316, 0.7242], ["O", 0.5016, 0.5407, 0.9602], ["Si", 0.5758, 0.6872, 0.9377], ["Zr", 0.8129, 0.6826, 0.802], ["O", 0.8653, 0.3646, 0.8372], ["Zr", 0.0308, 0.8284, 0.8699], ["N", 0.6917, 0.0302, 0.7885], ["Si", 0.4303, 0.3698, 0.6848], ["O", 0.0911, 0.0568, 0.7252], ["O", 0.0847, 0.6722, 0.8581], ["N", 0.5288, 0.5241, 0.6653], ["O", 0.9038, 0.308, 0.7708], ["N", 0.5002, 0.0889, 0.8988], ["O", 0.3629, 0.3114, 0.8342], ["Si", 0.8784, 0.0529, 0.8812], ["O", 0.8301, 0.0806, 0.8489], ["Zr", 0.5, 0.0223, 0.7847], ["Zr", 0.9214, 0.1169, 0.6938], ["O", 0.9549, 0.7015, 0.9078], ["O", 0.8236, 0.6513, 0.9633], ["O", 0.5784, 0.6756, 0.8553]]}, "structure_after_r2scan": {"lattice_angstrom": [[9.228, 5.328, 0.0], [-9.228, 5.328, 0.0], [0.0, 0.0, 43.807]], "sites_fractional": [["Si", 0.0037, 0.4984, 0.6248], ["Si", 0.1675, 0.8338, 0.6259], ["Si", 0.0017, 0.0031, 0.6257], ["Si", 0.167, 0.3344, 0.6237], ["Si", 0.3374, 0.6673, 0.628], ["Si", 0.3383, 0.1754, 0.6252], ["Si", 0.5061, 0.5046, 0.6259], ["Si", 0.6721, 0.8373, 0.6251], ["Si", 0.5034, 0.0015, 0.6274], ["Si", 0.6683, 0.3302, 0.6267], ["Si", 0.835, 0.6638, 0.6245], ["Si", 0.8344, 0.1661, 0.6234], ["C", 0.1702, 0.6683, 0.6122], ["C", 0.3356, 0.0026, 0.6129], ["C", 0.1689, 0.1682, 0.6106], ["C", 0.337, 0.5022, 0.6116], ["C", 0.5024, 0.8348, 0.6127], ["C", 0.5058, 0.3374, 0.6112], ["C", 0.6709, 0.6697, 0.6111], ["C", 0.8359, 0.0007, 0.6101], ["C", 0.6663, 0.1653, 0.6112], ["C", 0.8353, 0.4974, 0.6117], ["C", 0.0014, 0.8335, 0.6118], ["C", 0.0007, 0.3336, 0.6099], ["Si", 0.1676, 0.6671, 0.5686], ["Si", 0.3338, 0.0004, 0.5688], ["Si", 0.1669, 0.1668, 0.5679], ["Si", 0.3342, 0.5008, 0.5685], ["Si", 0.5002, 0.8336, 0.5688], ["Si", 0.501, 0.334, 0.5683], ["Si", 0.6671, 0.6671, 0.5681], ["Si", 0.8338, 0.9997, 0.5677], ["Si", 0.6658, 0.166, 0.5682], ["Si", 0.8333, 0.4989, 0.5683], ["Si", 0.0002, 0.8334, 0.5683], ["Si", 0.9999, 0.3335, 0.5675], ["C", 0.1667, 0.5, 0.5538], ["C", 0.3333, 0.8333, 0.5538], ["C", 0.1667, 1.0, 0.5538], ["C", 0.3333, 0.3333, 0.5538], ["C", 0.5, 0.6667, 0.5538], ["C", 0.5, 0.1667, 0.5538], ["C", 0.6667, 0.5, 0.5538], ["C", 0.8333, 0.8333, 0.5538], ["C", 0.6667, 1.0, 0.5538], ["C", 0.8333, 0.3333, 0.5538], ["C", 0.0, 0.6667, 0.5538], ["C", 0.0, 0.1667, 0.5538], ["Si", 0.1667, 0.5, 0.5106], ["Si", 0.3333, 0.8333, 0.5106], ["Si", 0.1667, 1.0, 0.5106], ["Si", 0.3333, 0.3333, 0.5106], ["Si", 0.5, 0.6667, 0.5106], ["Si", 0.5, 0.1667, 0.5106], ["Si", 0.6667, 0.5, 0.5106], ["Si", 0.8333, 0.8333, 0.5106], ["Si", 0.6667, 1.0, 0.5106], ["Si", 0.8333, 0.3333, 0.5106], ["Si", 0.0, 0.6667, 0.5106], ["Si", 0.0, 0.1667, 0.5106], ["C", 0.1667, 0.6667, 0.4962], ["C", 0.3333, 0.0, 0.4962], ["C", 0.1667, 0.1667, 0.4962], ["C", 0.3333, 0.5, 0.4962], ["C", 0.5, 0.8333, 0.4962], ["C", 0.5, 0.3333, 0.4962], ["C", 0.6667, 0.6667, 0.4962], ["C", 0.8333, 0.0, 0.4962], ["C", 0.6667, 0.1667, 0.4962], ["C", 0.8333, 0.5, 0.4962], ["C", 0.0, 0.8333, 0.4962], ["C", 0.0, 0.3333, 0.4962], ["Si", 0.1667, 0.6667, 0.4531], ["Si", 0.3333, 0.0, 0.4531], ["Si", 0.1667, 0.1667, 0.4531], ["Si", 0.3333, 0.5, 0.4531], ["Si", 0.5, 0.8333, 0.4531], ["Si", 0.5, 0.3333, 0.4531], ["Si", 0.6667, 0.6667, 0.4531], ["Si", 0.8333, 0.0, 0.4531], ["Si", 0.6667, 0.1667, 0.4531], ["Si", 0.8333, 0.5, 0.4531], ["Si", 0.0, 0.8333, 0.4531], ["Si", 0.0, 0.3333, 0.4531], ["C", 1.0, 0.5, 0.4389], ["C", 0.1667, 0.8333, 0.4389], ["C", 0.0, 0.0, 0.4389], ["C", 0.1667, 0.3333, 0.4389], ["C", 0.3333, 0.6667, 0.4389], ["C", 0.3333, 0.1667, 0.4389], ["C", 0.5, 0.5, 0.4389], ["C", 0.6667, 0.8333, 0.4389], ["C", 0.5, 1.0, 0.4389], ["C", 0.6667, 0.3333, 0.4389], ["C", 0.8333, 0.6667, 0.4389], ["C", 0.8333, 0.1667, 0.4389], ["Si", 1.0, 0.5, 0.3957], ["Si", 0.1667, 0.8333, 0.3957], ["Si", 0.0, 0.0, 0.3957], ["Si", 0.1667, 0.3333, 0.3957], ["Si", 0.3333, 0.6667, 0.3957], ["Si", 0.3333, 0.1667, 0.3957], ["Si", 0.5, 0.5, 0.3957], ["Si", 0.6667, 0.8333, 0.3957], ["Si", 0.5, 1.0, 0.3957], ["Si", 0.6667, 0.3333, 0.3957], ["Si", 0.8333, 0.6667, 0.3957], ["Si", 0.8333, 0.1667, 0.3957], ["C", 0.1667, 0.6667, 0.3813], ["C", 0.3333, 0.0, 0.3813], ["C", 0.1667, 0.1667, 0.3813], ["C", 0.3333, 0.5, 0.3813], ["C", 0.5, 0.8333, 0.3813], ["C", 0.5, 0.3333, 0.3813], ["C", 0.6667, 0.6667, 0.3813], ["C", 0.8333, 0.0, 0.3813], ["C", 0.6667, 0.1667, 0.3813], ["C", 0.8333, 0.5, 0.3813], ["C", 0.0, 0.8333, 0.3813], ["C", 0.0, 0.3333, 0.3813], ["H", 0.1667, 0.6667, 0.3568], ["H", 0.3333, 0.0, 0.3568], ["H", 0.1667, 0.1667, 0.3568], ["H", 0.3333, 0.5, 0.3568], ["H", 0.5, 0.8333, 0.3568], ["H", 0.5, 0.3333, 0.3568], ["H", 0.6667, 0.6667, 0.3568], ["H", 0.8333, 0.0, 0.3568], ["H", 0.6667, 0.1667, 0.3568], ["H", 0.8333, 0.5, 0.3568], ["H", 0.0, 0.8333, 0.3568], ["H", 0.0, 0.3333, 0.3568], ["Si", 0.0007, 0.5024, 0.9999], ["Si", 0.1648, 0.8323, 0.0026], ["Si", 0.9985, 0.9972, 0.9999], ["Si", 0.1631, 0.3315, 0.9996], ["Si", 0.3292, 0.6673, 0.0023], ["Si", 0.3286, 0.1615, 0.9994], ["Si", 0.4972, 0.5048, 0.9982], ["Si", 0.6646, 0.83, 0.9999], ["Si", 0.499, 0.997, 0.0003], ["Si", 0.6571, 0.3259, 0.9981], ["Si", 0.83, 0.6607, 0.0001], ["Si", 0.828, 0.166, 0.0003], ["C", 0.1635, 0.6661, 0.0165], ["C", 0.3337, 0.9998, 0.015], ["C", 0.1649, 0.1654, 0.0143], ["C", 0.3303, 0.4991, 0.0136], ["C", 0.4998, 0.8313, 0.0148], ["C", 0.4942, 0.3341, 0.0121], ["C", 0.6654, 0.6648, 0.014], ["C", 0.831, 0.9984, 0.0134], ["C", 0.6628, 0.1651, 0.0145], ["C", 0.8287, 0.4938, 0.0131], ["C", 0.9954, 0.8299, 0.0147], ["C", 0.9975, 0.3334, 0.0138], ["Si", 0.1658, 0.6665, 0.0585], ["Si", 0.3339, 0.0003, 0.0577], ["Si", 0.1666, 0.1666, 0.0573], ["Si", 0.3328, 0.4992, 0.0572], ["Si", 0.5004, 0.8332, 0.0577], ["Si", 0.4986, 0.3336, 0.0565], ["Si", 0.6663, 0.6662, 0.0573], ["Si", 0.8329, 0.9994, 0.0571], ["Si", 0.6661, 0.1667, 0.0574], ["Si", 0.8323, 0.4982, 0.0569], ["Si", 0.9987, 0.8326, 0.0577], ["Si", 0.9994, 0.3336, 0.0572], ["C", 0.1667, 0.5, 0.0717], ["C", 0.3333, 0.8333, 0.0717], ["C", 0.1667, 1.0, 0.0717], ["C", 0.3333, 0.3333, 0.0717], ["C", 0.5, 0.6667, 0.0717], ["C", 0.5, 0.1667, 0.0717], ["C", 0.6667, 0.5, 0.0717], ["C", 0.8333, 0.8333, 0.0717], ["C", 0.6667, 1.0, 0.0717], ["C", 0.8333, 0.3333, 0.0717], ["C", 0.0, 0.6667, 0.0717], ["C", 0.0, 0.1667, 0.0717], ["Si", 0.1667, 0.5, 0.115], ["Si", 0.3333, 0.8333, 0.115], ["Si", 0.1667, 1.0, 0.115], ["Si", 0.3333, 0.3333, 0.115], ["Si", 0.5, 0.6667, 0.115], ["Si", 0.5, 0.1667, 0.115], ["Si", 0.6667, 0.5, 0.115], ["Si", 0.8333, 0.8333, 0.115], ["Si", 0.6667, 1.0, 0.115], ["Si", 0.8333, 0.3333, 0.115], ["Si", 0.0, 0.6667, 0.115], ["Si", 0.0, 0.1667, 0.115], ["C", 0.1667, 0.6667, 0.1294], ["C", 0.3333, 0.0, 0.1294], ["C", 0.1667, 0.1667, 0.1294], ["C", 0.3333, 0.5, 0.1294], ["C", 0.5, 0.8333, 0.1294], ["C", 0.5, 0.3333, 0.1294], ["C", 0.6667, 0.6667, 0.1294], ["C", 0.8333, 0.0, 0.1294], ["C", 0.6667, 0.1667, 0.1294], ["C", 0.8333, 0.5, 0.1294], ["C", 0.0, 0.8333, 0.1294], ["C", 0.0, 0.3333, 0.1294], ["Si", 0.1667, 0.6667, 0.1724], ["Si", 0.3333, 0.0, 0.1724], ["Si", 0.1667, 0.1667, 0.1724], ["Si", 0.3333, 0.5, 0.1724], ["Si", 0.5, 0.8333, 0.1724], ["Si", 0.5, 0.3333, 0.1724], ["Si", 0.6667, 0.6667, 0.1724], ["Si", 0.8333, 0.0, 0.1724], ["Si", 0.6667, 0.1667, 0.1724], ["Si", 0.8333, 0.5, 0.1724], ["Si", 0.0, 0.8333, 0.1724], ["Si", 0.0, 0.3333, 0.1724], ["C", 1.0, 0.5, 0.1867], ["C", 0.1667, 0.8333, 0.1867], ["C", 0.0, 0.0, 0.1867], ["C", 0.1667, 0.3333, 0.1867], ["C", 0.3333, 0.6667, 0.1867], ["C", 0.3333, 0.1667, 0.1867], ["C", 0.5, 0.5, 0.1867], ["C", 0.6667, 0.8333, 0.1867], ["C", 0.5, 1.0, 0.1867], ["C", 0.6667, 0.3333, 0.1867], ["C", 0.8333, 0.6667, 0.1867], ["C", 0.8333, 0.1667, 0.1867], ["Si", 1.0, 0.5, 0.2299], ["Si", 0.1667, 0.8333, 0.2299], ["Si", 0.0, 0.0, 0.2299], ["Si", 0.1667, 0.3333, 0.2299], ["Si", 0.3333, 0.6667, 0.2299], ["Si", 0.3333, 0.1667, 0.2299], ["Si", 0.5, 0.5, 0.2299], ["Si", 0.6667, 0.8333, 0.2299], ["Si", 0.5, 1.0, 0.2299], ["Si", 0.6667, 0.3333, 0.2299], ["Si", 0.8333, 0.6667, 0.2299], ["Si", 0.8333, 0.1667, 0.2299], ["C", 0.1667, 0.6667, 0.2443], ["C", 0.3333, 0.0, 0.2443], ["C", 0.1667, 0.1667, 0.2443], ["C", 0.3333, 0.5, 0.2443], ["C", 0.5, 0.8333, 0.2443], ["C", 0.5, 0.3333, 0.2443], ["C", 0.6667, 0.6667, 0.2443], ["C", 0.8333, 0.0, 0.2443], ["C", 0.6667, 0.1667, 0.2443], ["C", 0.8333, 0.5, 0.2443], ["C", 0.0, 0.8333, 0.2443], ["C", 0.0, 0.3333, 0.2443], ["H", 0.1667, 0.6667, 0.2687], ["H", 0.3333, 0.0, 0.2687], ["H", 0.1667, 0.1667, 0.2687], ["H", 0.3333, 0.5, 0.2687], ["H", 0.5, 0.8333, 0.2687], ["H", 0.5, 0.3333, 0.2687], ["H", 0.6667, 0.6667, 0.2687], ["H", 0.8333, 0.0, 0.2687], ["H", 0.6667, 0.1667, 0.2687], ["H", 0.8333, 0.5, 0.2687], ["H", 0.0, 0.8333, 0.2687], ["H", 0.0, 0.3333, 0.2687], ["Si", 0.1187, 0.9098, 0.7869], ["O", 0.8314, 0.6496, 0.6624], ["O", 0.9863, 0.4043, 0.8901], ["O", 0.1642, 0.8379, 0.6647], ["O", 0.3938, 0.9423, 0.83], ["Si", 0.8741, 0.2961, 0.7336], ["Zr", 0.3929, 0.5002, 0.8386], ["N", 0.1643, 0.8311, 0.9629], ["O", 0.2921, 0.4398, 0.8777], ["O", 0.1345, 0.5783, 0.7872], ["O", 0.624, 0.3003, 0.9618], ["O", 0.0589, 0.8065, 0.8186], ["Zr", 0.9858, 0.1602, 0.9394], ["O", 0.6201, 0.3162, 0.8691], ["O", 0.333, 0.4848, 0.7891], ["O", 0.659, 0.6929, 0.7903], ["Zr", 0.9592, 0.601, 0.6951], ["O", 0.3035, 0.365, 0.7071], ["O", 0.7832, 0.0267, 0.9102], ["O", 0.7414, 0.1567, 0.7159], ["O", 0.4952, 0.7376, 0.9158], ["O", 0.5195, 0.3446, 0.7129], ["O", 0.6655, 0.315, 0.664], ["O", 0.1484, 0.3198, 0.9623], ["N", 0.0488, 0.1433, 0.8946], ["Zr", 0.1832, 0.0189, 0.6877], ["O", 0.3579, 0.019, 0.7111], ["O", 0.3653, 0.238, 0.8974], ["O", 0.8239, 0.1597, 0.963], ["O", 0.5817, 0.1938, 0.7548], ["O", 0.8567, 0.4339, 0.723], ["Si", 0.159, 0.9772, 0.9485], ["Zr", 0.8436, 0.4429, 0.8672], ["Zr", 0.5722, 0.1843, 0.701], ["O", 0.0109, 0.2984, 0.7149], ["Si", 0.1962, 0.1247, 0.8899], ["O", 0.9041, 0.7452, 0.7139], ["Zr", 0.5703, 0.9519, 0.9244], ["O", 0.1943, 0.0806, 0.7937], ["O", 0.2468, 0.8794, 0.7768], ["Si", 0.7204, 0.6934, 0.8737], ["N", 0.3456, 0.1968, 0.6648], ["Si", 0.9336, 0.8834, 0.7358], ["N", 0.9533, 0.8359, 0.7711], ["O", 0.3072, 0.1273, 0.9614], ["Si", 0.1752, 0.6845, 0.95], ["O", 0.658, 0.8173, 0.9617], ["O", 0.5539, 0.1942, 0.8102], ["Si", 0.1944, 0.1609, 0.8251], ["Si", 0.5973, 0.3092, 0.7815], ["Si", 0.8124, 0.6089, 0.9271], ["N", 0.6858, 0.6484, 0.9121], ["Zr", 0.1879, 0.5493, 0.8835], ["O", 0.497, 0.8802, 0.7341], ["Zr", 0.6354, 0.8353, 0.7602], ["O", 0.0122, 0.498, 0.6629], ["N", 0.8208, 0.6352, 0.8533], ["O", 0.0299, 0.5359, 0.9626], ["O", 0.077, 0.2124, 0.8211], ["Si", 0.2804, 0.592, 0.7738], ["O", 0.5019, 0.0015, 0.6658], ["Zr", 0.6964, 0.6995, 0.6902], ["O", 0.2934, 0.6206, 0.8412], ["Zr", 0.4469, 0.1321, 0.8536], ["O", 0.7444, 0.4632, 0.7868], ["Zr", 0.4203, 0.4471, 0.7467], ["O", 0.7637, 0.4463, 0.9151], ["O", 0.3123, 0.6773, 0.9656], ["N", 0.1867, 0.046, 0.8551], ["O", 0.1543, 0.6672, 0.7116], ["O", 0.686, 0.8411, 0.663], ["Zr", 0.2229, 0.7391, 0.8183], ["O", 0.4709, 0.3453, 0.7764], ["N", 0.0076, 0.0124, 0.6649], ["O", 0.8565, 0.8702, 0.8736], ["O", 0.8319, 0.1575, 0.6602], ["N", 0.0165, 0.9999, 0.9602], ["O", 0.2917, 0.5557, 0.7383], ["O", 0.1657, 0.9796, 0.911], ["Zr", 0.1935, 0.4842, 0.6927], ["O", 0.2144, 0.6965, 0.9148], ["Zr", 0.8736, 0.1888, 0.8107], ["O", 0.1574, 0.3393, 0.6606], ["Zr", 0.5514, 0.2638, 0.9181], ["O", 0.4062, 0.7552, 0.7853], ["N", 0.3356, 0.6675, 0.6676], ["Zr", 0.3612, 0.8316, 0.6984], ["O", 0.5051, 0.9902, 0.9633], ["O", 0.578, 0.6285, 0.7297], ["N", 0.7941, 0.9078, 0.725], ["O", 0.5015, 0.5343, 0.9603], ["Si", 0.5778, 0.6766, 0.9373], ["Zr", 0.8133, 0.6617, 0.802], ["O", 0.8605, 0.3465, 0.8312], ["Zr", 0.0342, 0.81, 0.8697], ["N", 0.6818, 0.0048, 0.7882], ["Si", 0.425, 0.3572, 0.6842], ["O", 0.0806, 0.032, 0.7253], ["O", 0.0895, 0.6578, 0.8585], ["N", 0.5227, 0.514, 0.6652], ["O", 0.8997, 0.2815, 0.7688], ["N", 0.5091, 0.071, 0.8983], ["O", 0.3598, 0.2908, 0.8329], ["Si", 0.8775, 0.0361, 0.8797], ["O", 0.8145, 0.0715, 0.8505], ["Zr", 0.4922, 0.0, 0.7826], ["Zr", 0.9041, 0.0905, 0.6931], ["O", 0.9629, 0.71, 0.9098], ["O", 0.8205, 0.645, 0.9629], ["O", 0.5795, 0.6572, 0.8545]]}, "definitions": "The barrier for holes is the channel's valence edge less the insulator's, and that for electrons is the insulator's conduction edge less the channel's. By our own rule, the glass's valence edge passes over one filled level for every 20 anions, which in oxides usually puts it 0.2 to 0.7 eV under the highest, and with nitrogen can put it further. Its conduction edge passes over up to as many empty levels that are spread over fewer than ten atoms.", "run_times": ["r²SCAN and HSE06 on the channel's crystal (8 atoms): 8 s on 16 vCPUs (Intel Xeon).", "melt, quench and vibrations of the glass with PET-MAD, 6 runs (107 atoms): 1,816 to 1,917 s each on 4 vCPUs (AMD EPYC).", "r²SCAN relaxation of the glass in the DFT code, 6 runs (107 atoms): 194 to 818 s each on 16 vCPUs (Intel Xeon).", "levels of the glass in the DFT code, once with HSE06 and twice with dielectric-dependent PBE0, 6 runs (107 atoms): 293 to 1,226 s each on 16 vCPUs (Intel Xeon).", "melt and quench of the insulator on the channel with PET-MAD, 10 runs (278 atoms): 1,260 to 1,897 s each on 16 vCPUs (AMD EPYC).", "r²SCAN relaxation of the stack in the DFT code, 10 runs (374 atoms): 201 to 649 s each on 16 vCPUs (Intel Xeon)."]}